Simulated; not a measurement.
{"formula": "Ag12Zn2Ga5", "space_group": "C2/m", "property": "electric field gradients and quadrupole couplings", "method": {"name": "r²SCAN", "program": "dft", "known_error": "In our tests on 74 crystals, 83 quadrupole couplings of various elements lay typically 10% from the measured ones, and within 25% four times in five, though small ones can be far off."}, "notes": ["The gradients are for atoms at rest. Vzz is the tensor's principal value of largest size. A coupling is the size of eQVzz/h, for the isotope's tabulated quadrupole moment Q (Stone, IAEA, INDC(NDS)-0833, 2021). A site's number counts its element's sites in the structure's order."], "caution": "Some of these results are doubtful; see the notes after them.", "values": {"sites": {"Ag1": {"Vzz_1e21_V_per_m2": 5.98, "asymmetry": 0.42}, "Ag2": {"Vzz_1e21_V_per_m2": 2.54, "asymmetry": 0.88}, "Ag3": {"Vzz_1e21_V_per_m2": 2.29, "asymmetry": 0.7}, "Ag4": {"Vzz_1e21_V_per_m2": -2.91, "asymmetry": 0.16}, "Zn": {"Vzz_1e21_V_per_m2": -2.8, "asymmetry": 0.37, "isotope": "67Zn", "quadrupole_coupling_size_MHz": 8.27, "highest_NQR_line_MHz": 2.42}, "Ga1": {"Vzz_1e21_V_per_m2": 10.5, "asymmetry": 0.1, "Vzz_axis": "at 70° to its shortest bond (to Ag)", "isotope": "69Ga", "quadrupole_coupling_size_MHz": 43.4, "highest_NQR_line_MHz": 21.7}, "Ga2": {"Vzz_1e21_V_per_m2": 5.94, "asymmetry": 0.43, "Vzz_axis": "at 81° to its shortest bond (to Ag)", "isotope": "69Ga", "quadrupole_coupling_size_MHz": 24.6, "highest_NQR_line_MHz": 12.7}, "Ga3": {"Vzz_1e21_V_per_m2": -5.55, "asymmetry": 0.71, "Vzz_axis": "along b", "isotope": "69Ga", "quadrupole_coupling_size_MHz": 22.9, "highest_NQR_line_MHz": 12.4}}}, "structure": {"cell": {"a": 14.187, "b": 9.095, "c": 5.169, "beta": 103.92}, "sites": [["Ag", "4i", 0.1111, 0, 0.9926], ["Ag", "4i", 0.4473, 0, 0.7144], ["Ag", "8j", 0.0993, 0.2515, 0.6332], ["Ag", "8j", 0.1963, 0.2682, 0.2111], ["Zn", "4g", 0, 0.2456, 0], ["Ga", "2c", 0, 0, 0.5], ["Ga", "4i", 0.211, 0, 0.5151], ["Ga", "4i", 0.3277, 0, 0.1263]], "relaxed_in": "r²SCAN", "starting_structure": "a calculated one from the Alexandria database"}, "ground_state": {"method": "r²SCAN", "program": "dft", "energy_above_hull_meV_per_atom": 71, "magnetic_order": "none"}, "notes_on_the_results": {"notes": ["By Löwdin's projections, Ga1's p orbital along the axis of Vzz holds 0.71 electrons, and the two across it 0.95 each on average; Ga2's p orbital along the axis of Vzz holds 0.70 electrons, and the two across it 0.91 each on average; Ga3's p orbital along the axis of Vzz holds 0.96 electrons, and the two across it 0.80 each on average. These counts move charge from anions to cations, so they compare only between sites with like neighbours, and to about 0.03 electron. In our tests such counts followed large changes of a gradient, but not always those of about 10%.", "At Ag1, Ag2, Ag3, Ag4 and Zn, a coarser mesh of k-points may change the gradient by up to a quarter, or by 0.04 × 10²¹ V/m² where it is small.", "Where the asymmetry is near 1, Vzz's sign and axis say little."]}, "run_times": {"this_property": ["r²SCAN single point with electric field gradients, 2 runs (19 atoms): 45 s (288 k-points) and 86 s (588 k-points) on 16 vCPUs (Intel Xeon).", "r²SCAN single point (19 atoms, 288 k-points): 44 s on 16 vCPUs (Intel Xeon).", "Together these used 47 vCPU-minutes."]}}